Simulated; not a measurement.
{"formula": "K2PbNiO4", "space_group": "C2", "property": "relaxed structure and formation energy", "method": {"name": "r²SCAN+U (U = 2.4 eV on Ni)", "program": "dft", "known_error": "On oxides and halides with a U in our tests, it missed measured formation enthalpies by 0.03 eV per atom and volumes by 1% on average. Its competing phases and elements may have used any of our builds. Put on one zero, their energies agreed within 0.13 meV per atom in nine of ten, but about one magnetic run in fifty ended in another state."}, "notes": ["A learned potential took the relaxation's first steps, and DFT finished it. No distortion of lower symmetry was looked for, except any that an order of spins or orbitals brings, so the crystal may be unstable against one.", "The values with spin–orbit coupling rest on a further run, with no atom moved and the spins started along c. All the others leave it out. In our tests on four compounds of Pb, formation energies lay 0.12 eV per atom below measured enthalpies on average without the coupling, and 0.03 below with it.", "The hull is built from a list of measured and predicted phases of these elements, in the same method. Most of those were relaxed by a learned potential and then loosely by DFT, which in a few left the potential's cell as it was.", "The energies of the metals with a U, and of O₂, F₂ and Cl₂, each have a shift that is fitted to measured formation enthalpies.", "A label such as K1 counts that element's sites, in the structure's order.", "The formation energy is relative to bcc K, fcc Pb, Ni's fitted energy and O₂'s fitted energy.", "Our list of phases has no other structure of this formula, so none was compared.", "In our tests on oxides of divalent Mn or Ni, the gap in r²SCAN with a U was mostly too narrow, by up to 1.8 eV.", "r²SCAN+U can choose the wrong magnetic order, or give one to a crystal that really has none."], "caution": "Some of these results are doubtful; see the notes after them.", "values": {"formation_energy_eV_per_atom": -1.318, "energy_above_hull_meV_per_atom": 97, "band_gap_eV": 0.98, "gap_is_direct": true, "least_direct_gap_eV": 0.98, "density_g_per_cm3": 5.17, "volume_Å3_per_atom": 16.38, "magnetic_order": "ferromagnetic", "kind_of_order_is_decided_in_this_method": true, "net_moment_μB_per_formula_unit": 2.0, "formation_energy_with_spin_orbit_eV_per_atom": -1.295, "band_gap_with_spin_orbit_eV": 0.99, "dimensions_of_bonding": 3, "is_polar": true, "nearest_neighbours_Å": {"Ni–O": 1.96, "Pb–O": 2.08, "K–O": 2.69}, "neighbours": {"K1": "6 O (4 at 2.73 and 2 at 2.84 Å) [2 more O at 3.58 Å]", "K2": "6 O (2 at 2.69, 2 at 2.70 and 2 at 2.92 Å)", "Pb": "4 O (2 at 2.08 and 2 at 2.11 Å) [PbO₄, with angles of 102, 105 and 135°]", "Ni": "4 O at 1.96 Å [NiO₄, with angles of 96, 101, 113 and 148°]", "O1": "1 Ni at 1.96 Å, 1 Pb at 2.11 Å (Ni–O–Pb 118°) and 3 K (1 at 2.70, 1 at 2.73 and 1 at 2.84 Å)", "O2": "1 Ni at 1.96 Å, 1 Pb at 2.08 Å (Ni–O–Pb 122°) and 3 K (1 at 2.69, 1 at 2.73 and 1 at 2.92 Å)"}, "shortest_distances_of_other_pairs_Å": {"K–Pb": 3.41, "K–K": 3.46, "K–Ni": 3.46, "Pb–Ni": 3.49}, "lowest_mixture_of_other_formulas": [{"formula": "K2PbO3", "space_group": "P6_3/mcm", "share_of_atoms": 0.75, "formation_energy_eV_per_atom": -1.476, "structure_is_from": "the Materials Project"}, {"formula": "NiO", "space_group": "Fm-3m", "share_of_atoms": 0.25, "formation_energy_eV_per_atom": -1.234, "structure_is_from": "the Materials Project"}], "energy_above_that_mixture_meV_per_atom": 97}, "structure": {"cell": {"a": 7.869, "b": 7.39, "c": 5.966, "beta": 130.95}, "sites": [["K", "2a", 0, 0, 0], ["K", "2b", 0, 0.2366, 0.5], ["Pb", "2a", 0, 0.5167, 0], ["Ni", "2b", 0, 0.7631, 0.5], ["O", "4c", 0.163, 0.6898, 0.9111], ["O", "4c", 0.2435, 0.9089, 0.5827]], "relaxed_in": "r²SCAN+U (U = 2.4 eV on Ni)", "before_relaxation": {"source": "a calculated one from the Alexandria database", "space_group": "C2", "cell": {"a": 8.074, "b": 7.62, "c": 6.033, "beta": 131.63}, "sites": [["K", "2a", 0, 0, 0], ["K", "2b", 0, 0.2403, 0.5], ["Pb", "2a", 0, 0.5189, 0], ["Ni", "2b", 0, 0.7652, 0.5], ["O", "4c", 0.1625, 0.6839, 0.9109], ["O", "4c", 0.2451, 0.902, 0.5859]]}}, "notes_on_the_results": {"notes": ["Through its 4 O, Pb shares corners with 4 Ni. Through its 4 O, Ni shares corners with 4 Pb. That count leaves out K.", "Occupations of the d shells' natural orbitals, out of 1 for each spin, with U = 2.4 eV on Ni: Ni, majority 1.00 × 3, 0.99, 0.98 and minority 0.99 × 2, 0.98, 0.17, 0.12.", "The electrons with a U may settle in several states, and this is the lowest that a search found in this cell.", "The band gap is direct, at Γ. Both edges of the gap belong to the majority spin. The valence bands are as high at a point near k = (0.21, 0, −0.12), to within 0.01 eV. Here k is in the reciprocal axes of the conventional cell."]}, "run_times": {"relaxation_and_ground_state": ["The learned potential PET-OMat, first guess at the structure, which DFT may not use (8 atoms): 7 s on 4 vCPUs (Intel Xeon).", "r²SCAN+U single point, 9 runs: from 12 s (8 atoms, 36 k-points, spin-polarised, light settings) to 39 s (16 atoms, 64 k-points, spin-polarised, light settings) on 4 vCPUs (Intel Xeon), summing to 3.7 min.", "r²SCAN+U single point, 7 runs (spin-polarised): from 9 s (8 atoms, 288 k-points) to 1.8 min (32 atoms, 84 k-points) on 16 vCPUs, summing to 4.2 min.", "r²SCAN+U search for the lowest filling of the orbitals, 2 runs (8 atoms, 16 k-points, spin-polarised, light settings): 13 to 31 s each on 4 vCPUs (Intel Xeon).", "r²SCAN+U relaxation (8 atoms, 128 k-points, spin-polarised, 7 steps): 10 s on 16 vCPUs (AMD EPYC).", "r²SCAN+U single point with band energies, 2 runs (8 atoms, 336 k-points, spin-polarised): 24 s (bands at 15 k-points) and 50 s (bands at 272 k-points) on 16 vCPUs (Intel Xeon).", "r²SCAN+U single point with band energies (8 atoms, 5×5×5 k-mesh, bands at 16 k-points, spin-polarised): 39 s on 4 vCPUs (Intel Xeon).", "r²SCAN+U+SOC single point with band energies (8 atoms, 5×5×5 k-mesh, bands at 16 k-points): 39 s on 16 vCPUs (Intel Xeon).", "Together these used 2.0 vCPU-hours."]}}